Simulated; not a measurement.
{"formula": "BaSr2AlO4F", "space_group": "I4/mcm", "property": "elastic stiffness", "method": {"name": "r²SCAN, from the stresses under strains of about 1% with the atoms relaxed, at 0 K", "program": "dft", "known_error": "In our tests of r²SCAN on semiconductors and insulators without moments, the bulk modulus was typically 6% from the measured one (167 crystals), and the shear modulus 4%, mostly too high (57)."}, "notes": ["The constants are the independent ones, in Voigt's notation, with x along a and y in the plane of a and b.", "The first three moduli are a polycrystal's, as Hill's means of Reuss's and Voigt's bounds, and they give the sound speeds and the Debye temperature. The hydrostatic bulk modulus is a single crystal's, in the limit of zero pressure. The minimum conductivity is Cahill's estimate of what vibrations alone would carry in the same solid fully disordered, at high temperature, and isn't the crystal's.", "An elastically stable crystal can still have unstable vibrations.", "The remaining notes are on the crystal's structure and ground state.", "The gap in r²SCAN is typically 20 to 30% too narrow, by our tests."], "structure": {"cell": {"a": 6.901, "c": 11.207}, "sites": [["Ba", "4a", 0, 0, 0.25], ["Sr", "8h", 0.1688, 0.6688, 0], ["Al", "4b", 0, 0.5, 0.25], ["O", "16l", 0.1384, 0.6384, 0.3535], ["F", "4c", 0, 0, 0]], "relaxed_in": "r²SCAN", "starting_structure": "a calculated one from the Materials Cloud three-dimensional crystals database, as copied in the data set Massive Atomic Diversity"}, "values": {"bulk_modulus_GPa": 99.5, "shear_modulus_GPa": 61.3, "young_modulus_GPa": 152, "poisson_ratio": 0.24, "elastically_stable": true, "elastic_constants_GPa": {"C11": 166, "C12": 59.0, "C13": 61.1, "C33": 206, "C44": 66.7, "C66": 55.8}, "density_g_per_cm3": 5.26, "hydrostatic_bulk_modulus_GPa": 99.0, "bulk_modulus_bounds_GPa": [99.0, 100.0], "shear_modulus_bounds_GPa": [60.9, 61.6], "universal_anisotropy_index": 0.06, "bulk_over_shear_modulus": 1.62, "young_moduli_along_x_y_z_GPa": [136, 136, 172], "linear_compressibilities_along_x_y_z_per_TPa": [3.73, 3.73, 2.65], "longitudinal_sound_speed_km_per_s": 5.87, "transverse_sound_speed_km_per_s": 3.41, "mean_sound_speed_km_per_s": 3.79, "debye_temperature_K": 459, "minimum_lattice_thermal_conductivity_W_per_m_K": 1.2}, "ground_state": {"method": "r²SCAN", "program": "dft", "energy_above_hull_meV_per_atom": 0, "magnetic_order": "none"}, "run_times": {"this_property": ["r²SCAN relaxation in a fixed cell for the elastic constants, 4 runs (18 atoms, 75 k-points): from 17 s (7 steps) to 28 s (6 steps) on 16 vCPUs, summing to 92 s."]}}